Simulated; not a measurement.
{"material": "amorphous Nb₀.₇Y₀.₃O₁.₃₄N₀.₅₇ on Si", "family": "amorphous insulators on silicon, germanium and other cubic channels", "design": {"channel": "Si", "host": "Nb", "guest": "Y", "share": 0.3, "nitrogen": 0.3}, "what": "one periodic stack of amorphous Nb₀.₇Y₀.₃O₁.₃₄N₀.₅₇ and Si(001), with two interfaces", "formula": "Nb28Y12N28O62Si88", "method": "A stack is periodic, with two abrupt interfaces on Si(001), and has no native oxide, interlayer, hydrogen or fixed charge. The insulator has just enough extra anions to take the electrons of the faces' cut bonds. The insulator was melted and quenched between the faces by the learned potential PET-MAD, with every mass set to 25 u, under restraints that keep the channel whole, its back bonds free of anions, the anions apart and the film unpolarised. Then r²SCAN relaxed it for up to about eight steps at one k-point, with the channel's inner planes held, and lined up the two sides by the potentials at their atoms. The insulator's edges are medians over 6 cells of the glass alone, which PET-MAD quenched and r²SCAN relaxed. They are from PBE0 with 1/ε∞ of exact exchange, in one snapshot of PET-MAD's zero-point and 300 K vibrations. The channel's edges are HSE06's at r²SCAN's lattice, with the valence edge raised as spin–orbit coupling raises r²SCAN's. The code is our DFT code, but for the channel's lattice and spin–orbit shift and the glass's ε∞, which are VASP's.", "check_against_measurements": {"summary": "This method failed its check, against internal photoemission from one group on 12 channels and photoemission from seven groups on silicon. Between channels, a change in the insulator's conduction edge over the channel's valence edge was 0.68 eV off (root mean square), where 0.5 was allowed and predicting no change gives 0.70. A change of insulator was 0.69 eV off for electrons, against 0.64, and 0.87 for holes, against 0.92. Without silica, both were about twice as far off as predicting no change. Against internal photoemission, the conduction edges of insulators other than silica lay 0.5 eV too low on silicon, on average, and 0.5 eV too high on germanium. Barriers for holes were 0.7 eV too high on average, and Al₂O₃'s and HfO₂'s on silicon 0.9 to 2.3 eV too high. Nine of the alloy channels weren't compared, SiGe among them. The channel's gap, which the barrier for electrons subtracts, is unchecked, as are the density, the permittivity and the bonds.", "properties": {}}, "caveats": ["The potential feels no long-range field, and it sets where the ions near the interface end up, and so the interface's dipole. Melting eight pairs again in r²SCAN moved their mean barriers by up to 0.7 eV, and the standard errors leave that out.", "A stack has a gap if r²SCAN gives it over 0.3 eV at its one k-point. The others are averaged in, and the mean is unsound if they are the majority.", "By our own rule, a cell is partly crystallised if its cations' strongest Bragg peak is over half a perfect crystal's. Glassy ones have 0.15 to 0.4 of it, and some lie between.", "The hybrid's gaps of these glasses can miss those of real films by about 2 eV either way. Silica's is 9.9 eV against a measured 8.9 (Afanas'ev and Stesmans, 2000)."], "this_stack": {"electron_barrier_ev": 0.063, "hole_barrier_ev": 2.485, "r2scan_gap_at_one_k_point_ev": 0.557}, "mean_of_all_stacks": {"electron_barrier_ev": null, "hole_barrier_ev": null, "percent_with_a_gap": 40.0}, "partly_crystallised": false, "strongest_bragg_peak_of_the_cations": 0.257, "mean_atom_of_the_channel_faces": {"bonds_to_insulator_anions": 2.0, "bonds_to_insulator_cations": 0.0, "bonds_along_the_face": 0.0, "share_with_under_four_bonds": 0.0}, "largest_force_left_ev_angstrom": 0.141, "quench_ps": 13.8, "structure_from_learned_potential": {"lattice_angstrom": [[10.88, 0.0, 0.0], [0.0, 10.88, 0.0], [0.0, 0.0, 31.279]], "sites_fractional": [["Si", 0.0176, 0.0231, 0.4364], ["Si", 0.2234, 0.2347, 0.4338], ["Si", 0.9791, 0.4731, 0.4306], ["Si", 0.2711, 0.7893, 0.4395], ["Si", 0.4907, 0.9793, 0.4353], ["Si", 0.7517, 0.2848, 0.4404], ["Si", 0.496, 0.5246, 0.4346], ["Si", 0.7264, 0.7089, 0.4323], ["Si", 0.1209, 0.3696, 0.3875], ["Si", 0.3757, 0.1241, 0.3943], ["Si", 0.1282, 0.8855, 0.3926], ["Si", 0.3626, 0.6371, 0.392], ["Si", 0.6111, 0.3788, 0.3931], ["Si", 0.8622, 0.1279, 0.3968], ["Si", 0.6261, 0.8675, 0.3912], ["Si", 0.875, 0.6187, 0.3889], ["Si", 0.9916, 0.2425, 0.348], ["Si", 0.2526, 0.0034, 0.3479], ["Si", 0.0027, 0.7526, 0.3495], ["Si", 0.248, 0.5018, 0.3481], ["Si", 0.4975, 0.2477, 0.3492], ["Si", 0.7489, 0.9997, 0.3496], ["Si", 0.4971, 0.7487, 0.3475], ["Si", 0.7449, 0.4954, 0.3475], ["Si", 0.125, 0.125, 0.3043], ["Si", 0.375, 0.375, 0.3043], ["Si", 0.125, 0.625, 0.3043], ["Si", 0.375, 0.875, 0.3043], ["Si", 0.625, 0.125, 0.3043], ["Si", 0.875, 0.375, 0.3043], ["Si", 0.625, 0.625, 0.3043], ["Si", 0.875, 0.875, 0.3043], ["Si", 0.0, 0.0, 0.2609], ["Si", 0.25, 0.25, 0.2609], ["Si", 0.0, 0.5, 0.2609], ["Si", 0.25, 0.75, 0.2609], ["Si", 0.5, 0.0, 0.2609], ["Si", 0.75, 0.25, 0.2609], ["Si", 0.5, 0.5, 0.2609], ["Si", 0.75, 0.75, 0.2609], ["Si", 0.125, 0.375, 0.2174], ["Si", 0.375, 0.125, 0.2174], ["Si", 0.125, 0.875, 0.2174], ["Si", 0.375, 0.625, 0.2174], ["Si", 0.625, 0.375, 0.2174], ["Si", 0.875, 0.125, 0.2174], ["Si", 0.625, 0.875, 0.2174], ["Si", 0.875, 0.625, 0.2174], ["Si", 0.0, 0.25, 0.1739], ["Si", 0.25, 0.0, 0.1739], ["Si", 0.0, 0.75, 0.1739], ["Si", 0.25, 0.5, 0.1739], ["Si", 0.5, 0.25, 0.1739], ["Si", 0.75, 0.0, 0.1739], ["Si", 0.5, 0.75, 0.1739], ["Si", 0.75, 0.5, 0.1739], ["Si", 0.125, 0.125, 0.1304], ["Si", 0.375, 0.375, 0.1304], ["Si", 0.125, 0.625, 0.1304], ["Si", 0.375, 0.875, 0.1304], ["Si", 0.625, 0.125, 0.1304], ["Si", 0.875, 0.375, 0.1304], ["Si", 0.625, 0.625, 0.1304], ["Si", 0.875, 0.875, 0.1304], ["Si", 0.9979, 0.002, 0.086], ["Si", 0.2506, 0.2491, 0.0865], ["Si", 0.0023, 0.4973, 0.0856], ["Si", 0.2506, 0.7495, 0.0858], ["Si", 0.4969, 0.0024, 0.0846], ["Si", 0.7492, 0.2513, 0.0854], ["Si", 0.4993, 0.5001, 0.0877], ["Si", 0.7456, 0.7549, 0.0868], ["Si", 0.1302, 0.3723, 0.0414], ["Si", 0.3729, 0.1284, 0.0404], ["Si", 0.1276, 0.8782, 0.0429], ["Si", 0.3736, 0.6192, 0.0429], ["Si", 0.6193, 0.3752, 0.0435], ["Si", 0.8752, 0.1294, 0.0405], ["Si", 0.6206, 0.8781, 0.0397], ["Si", 0.8702, 0.6246, 0.0457], ["Si", 0.0307, 0.2236, 0.9976], ["Si", 0.2329, 0.0157, 0.9958], ["Si", 0.9748, 0.7713, 0.0049], ["Si", 0.2765, 0.4735, 0.9966], ["Si", 0.4763, 0.2769, 0.9969], ["Si", 0.7631, 0.99, 0.9962], ["Si", 0.5211, 0.7189, 0.0001], ["Si", 0.7293, 0.5184, 0.0017], ["O", 0.8673, 0.3817, 0.4471], ["Nb", 0.0698, 0.9062, 0.8347], ["Nb", 0.7622, 0.6722, 0.5493], ["N", 0.8283, 0.1837, 0.6768], ["O", 0.4252, 0.7706, 0.8561], ["O", 0.5453, 0.6334, 0.7371], ["O", 0.3615, 0.0412, 0.6695], ["O", 0.2848, 0.8722, 0.7311], ["O", 0.0498, 0.5096, 0.473], ["O", 0.7619, 0.2341, 0.8967], ["N", 0.2182, 0.5728, 0.6397], ["N", 0.0847, 0.3777, 0.6468], ["N", 0.3247, 0.6772, 0.7802], ["O", 0.7571, 0.8007, 0.8964], ["N", 0.5206, 0.8744, 0.7787], ["O", 0.9477, 0.8856, 0.682], ["N", 0.377, 0.3767, 0.9766], ["O", 0.6179, 0.5577, 0.5448], ["Nb", 0.0756, 0.1546, 0.9107], ["O", 0.85, 0.5185, 0.5395], ["Nb", 0.1264, 0.1997, 0.5169], ["O", 0.7319, 0.952, 0.7443], ["O", 0.1943, 0.7381, 0.4805], ["O", 0.9814, 0.0148, 0.7988], ["Y", 0.3313, 0.6582, 0.7033], ["O", 0.6139, 0.6157, 0.4436], ["Nb", 0.4733, 0.8755, 0.5225], ["Y", 0.0806, 0.8436, 0.5342], ["Nb", 0.8758, 0.3847, 0.915], ["N", 0.3424, 0.5174, 0.5699], ["O", 0.9702, 0.9513, 0.4797], ["N", 0.5774, 0.0265, 0.4795], ["Y", 0.1604, 0.8987, 0.6714], ["Nb", 0.4259, 0.1973, 0.6744], ["Nb", 0.65, 0.7926, 0.7344], ["O", 0.6924, 0.4422, 0.7747], ["O", 0.9949, 0.7804, 0.8724], ["Nb", 0.3808, 0.5682, 0.8231], ["O", 0.7712, 0.291, 0.5867], ["N", 0.3888, 0.1265, 0.7978], ["N", 0.4237, 0.4952, 0.482], ["Nb", 0.0776, 0.4163, 0.8401], ["N", 0.9984, 0.7339, 0.9521], ["N", 0.425, 0.4333, 0.7862], ["N", 0.1225, 0.1091, 0.9742], ["Nb", 0.5424, 0.4589, 0.7281], ["O", 0.4085, 0.4723, 0.6924], ["O", 0.3786, 0.7639, 0.5529], ["Nb", 0.3739, 0.1078, 0.8595], ["N", 0.2339, 0.1659, 0.8859], ["O", 0.7394, 0.6982, 0.6061], ["O", 0.4651, 0.7521, 0.9515], ["N", 0.7543, 0.9583, 0.6288], ["Nb", 0.5792, 0.1352, 0.5289], ["O", 0.1509, 0.0518, 0.5406], ["Nb", 0.7446, 0.1404, 0.629], ["O", 0.786, 0.4585, 0.8623], ["O", 0.6318, 0.6262, 0.9869], ["Y", 0.6187, 0.8387, 0.8458], ["O", 0.0746, 0.7901, 0.7929], ["Y", 0.8212, 0.3427, 0.7283], ["Y", 0.9045, 0.0486, 0.7271], ["Nb", 0.3697, 0.8362, 0.9124], ["O", 0.804, 0.7194, 0.7172], ["N", 0.5641, 0.1964, 0.9604], ["O", 0.2396, 0.5208, 0.8534], ["Y", 0.7821, 0.9321, 0.5032], ["O", 0.5543, 0.5823, 0.8456], ["O", 0.6655, 0.4189, 0.6916], ["Nb", 0.1073, 0.2484, 0.6923], ["O", 0.0041, 0.247, 0.7383], ["O", 0.118, 0.6796, 0.707], ["N", 0.0023, 0.2723, 0.8628], ["N", 0.6183, 0.8178, 0.6777], ["Nb", 0.1055, 0.6343, 0.918], ["O", 0.9575, 0.2413, 0.5238], ["Nb", 0.4796, 0.4593, 0.5376], ["O", 0.6314, 0.8091, 0.5339], ["Y", 0.6017, 0.0855, 0.7752], ["O", 0.2462, 0.9401, 0.8338], ["O", 0.3546, 0.7832, 0.6461], ["O", 0.8741, 0.8828, 0.9861], ["O", 0.1954, 0.3248, 0.803], ["O", 0.1589, 0.8426, 0.6026], ["O", 0.5067, 0.247, 0.7301], ["Nb", 0.8035, 0.8089, 0.6546], ["O", 0.9494, 0.5002, 0.7128], ["Nb", 0.6264, 0.1341, 0.9124], ["O", 0.2012, 0.5571, 0.9598], ["O", 0.2965, 0.9424, 0.955], ["Nb", 0.2322, 0.4037, 0.6094], ["N", 0.9779, 0.0101, 0.8882], ["O", 0.7799, 0.1855, 0.7731], ["O", 0.5032, 0.2118, 0.8738], ["Nb", 0.7056, 0.5432, 0.8223], ["O", 0.1648, 0.3431, 0.5568], ["N", 0.1124, 0.1378, 0.4549], ["Y", 0.9576, 0.6592, 0.7597], ["O", 0.9452, 0.6672, 0.6384], ["O", 0.2237, 0.7568, 0.8985], ["Nb", 0.2637, 0.6963, 0.5975], ["Nb", 0.0437, 0.5619, 0.6666], ["O", 0.6782, 0.0327, 0.8407], ["O", 0.7864, 0.7403, 0.4781], ["Nb", 0.334, 0.2794, 0.7723], ["Y", 0.2142, 0.5378, 0.5054], ["O", 0.3403, 0.2841, 0.6284], ["O", 0.7239, 0.0769, 0.5517], ["O", 0.4933, 0.2848, 0.5451], ["N", 0.4709, 0.0109, 0.5594], ["N", 0.3898, 0.8785, 0.4613], ["Y", 0.5087, 0.9395, 0.6326], ["N", 0.7962, 0.4613, 0.9575], ["O", 0.7421, 0.0079, 0.9437], ["N", 0.9861, 0.2786, 0.9488], ["O", 0.758, 0.7024, 0.8041], ["N", 0.2675, 0.2603, 0.715], ["Nb", 0.8205, 0.3437, 0.5342], ["Nb", 0.8965, 0.8637, 0.9178], ["O", 0.9767, 0.4944, 0.801], ["O", 0.137, 0.6556, 0.556], ["N", 0.5712, 0.1482, 0.6449], ["O", 0.0904, 0.0831, 0.6792], ["O", 0.2539, 0.2948, 0.4818], ["N", 0.7037, 0.2746, 0.4934], ["Y", 0.854, 0.1406, 0.8364], ["Nb", 0.3475, 0.8508, 0.7859], ["O", 0.4754, 0.9776, 0.8919], ["O", 0.885, 0.8052, 0.5474], ["N", 0.0159, 0.5055, 0.8933]]}, "structure_after_r2scan": {"lattice_angstrom": [[10.88, 0.0, 0.0], [0.0, 10.88, 0.0], [0.0, 0.0, 31.279]], "sites_fractional": [["Si", 0.0267, 0.0225, 0.437], ["Si", 0.2266, 0.2386, 0.4329], ["Si", 0.983, 0.4776, 0.431], ["Si", 0.281, 0.788, 0.4402], ["Si", 0.4974, 0.9808, 0.4351], ["Si", 0.7625, 0.2852, 0.4405], ["Si", 0.5033, 0.5246, 0.4339], ["Si", 0.73, 0.7095, 0.4323], ["Si", 0.1227, 0.3727, 0.3876], ["Si", 0.3802, 0.1269, 0.395], ["Si", 0.1346, 0.8837, 0.3935], ["Si", 0.3668, 0.6359, 0.3923], ["Si", 0.6181, 0.3779, 0.3938], ["Si", 0.8685, 0.127, 0.3977], ["Si", 0.6304, 0.8696, 0.3914], ["Si", 0.8773, 0.6202, 0.3889], ["Si", 0.9942, 0.2443, 0.348], ["Si", 0.2552, 0.0049, 0.3482], ["Si", 0.0051, 0.7541, 0.3494], ["Si", 0.2499, 0.5032, 0.3478], ["Si", 0.5007, 0.2498, 0.349], ["Si", 0.7521, 0.0016, 0.3494], ["Si", 0.4995, 0.7499, 0.3475], ["Si", 0.7472, 0.4969, 0.3474], ["Si", 0.125, 0.125, 0.3043], ["Si", 0.375, 0.375, 0.3043], ["Si", 0.125, 0.625, 0.3043], ["Si", 0.375, 0.875, 0.3043], ["Si", 0.625, 0.125, 0.3043], ["Si", 0.875, 0.375, 0.3043], ["Si", 0.625, 0.625, 0.3043], ["Si", 0.875, 0.875, 0.3043], ["Si", 0.0, 0.0, 0.2609], ["Si", 0.25, 0.25, 0.2609], ["Si", 0.0, 0.5, 0.2609], ["Si", 0.25, 0.75, 0.2609], ["Si", 0.5, 0.0, 0.2609], ["Si", 0.75, 0.25, 0.2609], ["Si", 0.5, 0.5, 0.2609], ["Si", 0.75, 0.75, 0.2609], ["Si", 0.125, 0.375, 0.2174], ["Si", 0.375, 0.125, 0.2174], ["Si", 0.125, 0.875, 0.2174], ["Si", 0.375, 0.625, 0.2174], ["Si", 0.625, 0.375, 0.2174], ["Si", 0.875, 0.125, 0.2174], ["Si", 0.625, 0.875, 0.2174], ["Si", 0.875, 0.625, 0.2174], ["Si", 0.0, 0.25, 0.1739], ["Si", 0.25, 0.0, 0.1739], ["Si", 0.0, 0.75, 0.1739], ["Si", 0.25, 0.5, 0.1739], ["Si", 0.5, 0.25, 0.1739], ["Si", 0.75, 0.0, 0.1739], ["Si", 0.5, 0.75, 0.1739], ["Si", 0.75, 0.5, 0.1739], ["Si", 0.125, 0.125, 0.1304], ["Si", 0.375, 0.375, 0.1304], ["Si", 0.125, 0.625, 0.1304], ["Si", 0.375, 0.875, 0.1304], ["Si", 0.625, 0.125, 0.1304], ["Si", 0.875, 0.375, 0.1304], ["Si", 0.625, 0.625, 0.1304], ["Si", 0.875, 0.875, 0.1304], ["Si", 0.998, 0.0015, 0.0863], ["Si", 0.2508, 0.247, 0.0866], ["Si", 0.0031, 0.496, 0.0862], ["Si", 0.2519, 0.7489, 0.0861], ["Si", 0.4977, 0.0007, 0.085], ["Si", 0.75, 0.2502, 0.0861], ["Si", 0.4991, 0.5018, 0.0874], ["Si", 0.7492, 0.7517, 0.0872], ["Si", 0.1279, 0.37, 0.0418], ["Si", 0.373, 0.1247, 0.0403], ["Si", 0.1272, 0.8766, 0.0435], ["Si", 0.3721, 0.6206, 0.0416], ["Si", 0.6221, 0.3753, 0.0447], ["Si", 0.8744, 0.1275, 0.0405], ["Si", 0.6239, 0.8746, 0.0412], ["Si", 0.8726, 0.6213, 0.0453], ["Si", 0.0284, 0.222, 0.9979], ["Si", 0.2299, 0.0129, 0.9964], ["Si", 0.9786, 0.7673, 0.0052], ["Si", 0.2742, 0.4699, 0.9982], ["Si", 0.4767, 0.2785, 0.0004], ["Si", 0.7669, 0.9821, 0.998], ["Si", 0.5271, 0.718, 0.0011], ["Si", 0.7323, 0.5145, 0.0019], ["O", 0.8759, 0.3835, 0.4501], ["Nb", 0.0666, 0.897, 0.8311], ["Nb", 0.7757, 0.6707, 0.5471], ["N", 0.8245, 0.1782, 0.6764], ["O", 0.44, 0.8195, 0.8563], ["O", 0.5419, 0.6249, 0.729], ["O", 0.3535, 0.0242, 0.663], ["O", 0.2798, 0.8587, 0.7339], ["O", 0.0542, 0.5239, 0.4724], ["O", 0.7662, 0.2279, 0.8968], ["N", 0.2256, 0.5635, 0.6392], ["N", 0.1007, 0.3649, 0.6461], ["N", 0.3345, 0.6665, 0.785], ["O", 0.7726, 0.8033, 0.8932], ["N", 0.5251, 0.8631, 0.7739], ["O", 0.969, 0.855, 0.6912], ["N", 0.3772, 0.375, 0.9789], ["O", 0.6278, 0.5597, 0.5424], ["Nb", 0.0795, 0.1502, 0.9109], ["O", 0.8588, 0.513, 0.54], ["Nb", 0.137, 0.1974, 0.5167], ["O", 0.7362, 0.9401, 0.7415], ["O", 0.2134, 0.7366, 0.4833], ["O", 0.9735, 0.0077, 0.7974], ["Y", 0.3279, 0.6438, 0.7062], ["O", 0.6167, 0.619, 0.445], ["Nb", 0.483, 0.8768, 0.522], ["Y", 0.0931, 0.8413, 0.5341], ["Nb", 0.8778, 0.3801, 0.9145], ["N", 0.3562, 0.5173, 0.5707], ["O", 0.9824, 0.9495, 0.4805], ["N", 0.5878, 0.024, 0.4793], ["Y", 0.1708, 0.8938, 0.6702], ["Nb", 0.4336, 0.1746, 0.6711], ["Nb", 0.6452, 0.7871, 0.7267], ["O", 0.6909, 0.4384, 0.7714], ["O", 0.0191, 0.7718, 0.8748], ["Nb", 0.3802, 0.5377, 0.8214], ["O", 0.778, 0.2822, 0.5865], ["N", 0.3992, 0.1157, 0.8005], ["N", 0.4318, 0.4926, 0.4816], ["Nb", 0.0771, 0.4068, 0.8385], ["N", 0.0116, 0.7281, 0.9532], ["N", 0.4318, 0.4119, 0.7836], ["N", 0.1195, 0.1069, 0.9748], ["Nb", 0.5406, 0.4486, 0.7249], ["O", 0.3964, 0.4539, 0.6949], ["O", 0.4075, 0.7765, 0.565], ["Nb", 0.389, 0.1212, 0.8635], ["N", 0.2379, 0.1644, 0.8878], ["O", 0.7559, 0.6946, 0.6042], ["O", 0.484, 0.7655, 0.9521], ["N", 0.8097, 0.9527, 0.6311], ["Nb", 0.59, 0.1336, 0.5282], ["O", 0.162, 0.0501, 0.5406], ["Nb", 0.7534, 0.1254, 0.6281], ["O", 0.7791, 0.4497, 0.861], ["O", 0.6326, 0.6204, 0.9875], ["Y", 0.635, 0.8318, 0.8408], ["O", 0.0597, 0.7761, 0.7917], ["Y", 0.8207, 0.3309, 0.7269], ["Y", 0.9071, 0.0339, 0.7243], ["Nb", 0.3788, 0.8412, 0.9143], ["O", 0.7966, 0.7052, 0.7143], ["N", 0.5705, 0.2038, 0.9642], ["O", 0.2391, 0.5009, 0.8539], ["Y", 0.7925, 0.9307, 0.5022], ["O", 0.5439, 0.5856, 0.8439], ["O", 0.6586, 0.3989, 0.6886], ["Nb", 0.1103, 0.2308, 0.6898], ["O", 0.0062, 0.2339, 0.7355], ["O", 0.1238, 0.6365, 0.7121], ["N", 0.0043, 0.2644, 0.8619], ["N", 0.6263, 0.8223, 0.6705], ["Nb", 0.1115, 0.6267, 0.9169], ["O", 0.969, 0.2382, 0.525], ["Nb", 0.4918, 0.4594, 0.5366], ["O", 0.642, 0.813, 0.534], ["Y", 0.6055, 0.0744, 0.7715], ["O", 0.2366, 0.9293, 0.8299], ["O", 0.349, 0.7701, 0.6512], ["O", 0.8794, 0.8781, 0.9853], ["O", 0.2019, 0.3114, 0.8009], ["O", 0.1715, 0.8383, 0.6018], ["O", 0.5065, 0.2244, 0.7273], ["Nb", 0.8253, 0.7969, 0.654], ["O", 0.9385, 0.4867, 0.7071], ["Nb", 0.6265, 0.1358, 0.9174], ["O", 0.1946, 0.5418, 0.9597], ["O", 0.289, 0.9356, 0.9555], ["Nb", 0.2496, 0.3973, 0.609], ["N", 0.9814, 0.0041, 0.8881], ["O", 0.7793, 0.1785, 0.7721], ["O", 0.5089, 0.2321, 0.8762], ["Nb", 0.6971, 0.5318, 0.8213], ["O", 0.1787, 0.3412, 0.557], ["N", 0.1209, 0.1382, 0.4551], ["Y", 0.9529, 0.644, 0.7559], ["O", 0.963, 0.661, 0.6379], ["O", 0.2558, 0.7297, 0.9019], ["Nb", 0.2723, 0.6863, 0.5972], ["Nb", 0.0518, 0.5439, 0.6655], ["O", 0.6757, 0.0251, 0.8373], ["O", 0.7939, 0.7371, 0.4782], ["Nb", 0.3354, 0.2556, 0.7702], ["Y", 0.222, 0.5302, 0.5038], ["O", 0.3624, 0.2797, 0.6277], ["O", 0.7313, 0.0683, 0.5527], ["O", 0.5069, 0.2856, 0.5441], ["N", 0.4772, 0.0159, 0.557], ["N", 0.3994, 0.8786, 0.4616], ["Y", 0.4869, 0.9116, 0.6259], ["N", 0.7995, 0.4569, 0.9574], ["O", 0.7348, 0.0078, 0.9471], ["N", 0.9878, 0.2765, 0.9482], ["O", 0.7626, 0.6842, 0.8052], ["N", 0.2692, 0.2193, 0.7137], ["Nb", 0.8302, 0.3384, 0.5345], ["Nb", 0.9119, 0.8574, 0.9171], ["O", 0.9773, 0.4771, 0.7971], ["O", 0.1496, 0.6501, 0.5558], ["N", 0.578, 0.1127, 0.6449], ["O", 0.0799, 0.071, 0.6726], ["O", 0.255, 0.3027, 0.4806], ["N", 0.7148, 0.2697, 0.4935], ["Y", 0.8506, 0.1355, 0.836], ["Nb", 0.3539, 0.8418, 0.7873], ["O", 0.4757, 0.0076, 0.902], ["O", 0.8983, 0.8013, 0.5462], ["N", 0.0153, 0.5006, 0.8907]]}, "definitions": "The barrier for holes is the channel's valence edge less the insulator's, and that for electrons is the insulator's conduction edge less the channel's. By our own rule, the glass's valence edge passes over one filled level for every 20 anions, which in oxides usually puts it 0.2 to 0.7 eV under the highest, and with nitrogen can put it further. Its conduction edge passes over up to as many empty levels that are spread over fewer than ten atoms.", "notes_on_the_results": {"why_null": "Most of this design's stacks have no gap, so charge can cross their interfaces and pin the line-up. The mean barriers are left null, as are those of each stack with no gap."}, "run_times": ["r²SCAN and HSE06 on the channel's crystal in our DFT code (8 atoms): 26 s on 16 vCPUs (Intel Xeon).", "melt, quench and vibrations of the glass with PET-MAD, 6 runs (96 atoms): 1,464 to 1,773 s each on 4 vCPUs (AMD EPYC, Intel Xeon).", "r²SCAN relaxation of the glass in our DFT code, 6 runs (96 atoms): 224 to 1,170 s each on 16 vCPUs (AMD EPYC, Intel Xeon).", "levels of the glass in our DFT code, once with HSE06 and twice with dielectric-dependent PBE0, 6 runs (96 atoms): 189 to 603 s each on 16 vCPUs (AMD EPYC, Intel Xeon).", "melt and quench of the insulator on the channel with PET-MAD, 10 runs (218 atoms): 532 to 1,165 s each on 16 vCPUs (AMD EPYC, Intel Xeon).", "r²SCAN relaxation of the stack in our DFT code, 10 runs (218 atoms): 126 to 429 s each on 16 vCPUs (AMD EPYC, Intel Xeon)."]}